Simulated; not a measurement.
{"formula": "K(NH3)2Cl", "space_group": "C2/c", "property": "effective masses", "method": {"name": "r²SCAN+rVV10 without spin–orbit coupling or phonons, as the bare bands' conductivity masses, averaged over each edge's carriers at 300 K", "program": "The DFT code and BoltzTraP2 26.3.1", "known_error": "We have no test on bands as narrow as its holes', whose masses depend strongly on the functional, and whose real carriers often hop as small polarons, while in our tests the electrons' masses of 12 semiconductors were 8% off HSE06's."}, "notes": ["A carrier's mass is the harmonic mean over directions.", "The distance to the next band is the least at one k-point, among the states within 0.1 eV of the edge.", "Coordinates of k are in the reciprocal axes of the conventional cell.", "The remaining notes are on the crystal's structure and ground state.", "The gap in r²SCAN+rVV10 is typically 20 to 30% too narrow, by our tests."], "structure": {"cell": {"a": 6.285, "b": 12.637, "c": 6.304, "beta": 116.12}, "sites": [["K", "4e", 0, 0.2191, 0.25], ["N", "8f", 0.2234, 0.0855, 0.667], ["H", "8f", 0.0486, 0.0727, 0.6179], ["H", "8f", 0.2035, 0.4864, 0.3353], ["H", "8f", 0.2064, 0.3936, 0.1585], ["Cl", "4e", 0, 0.6645, 0.25]], "relaxed_in": "r²SCAN+rVV10", "starting_structure": "a calculated one from the Alexandria database"}, "values": {"electron_mass_mₑ": 0.48, "electron_masses_by_direction_mₑ": {"at 16° from the normal to the ab plane": 0.44, "along b": 0.49, "at 16° from a": 0.51}, "electron_mass_within_layers_mₑ": 0.47, "electron_density_of_states_mass_mₑ": 0.47, "effective_density_of_conduction_states_at_300_K_per_cm3": 8.2e+18, "conduction_bottom_at": "Γ", "distance_to_the_next_conduction_band_eV": 2.54, "hole_mass_mₑ": 6.6, "hole_masses_by_direction_mₑ": {"at 12° from the normal to the ab plane": 4.8, "along b": 6.3, "at 12° from a": 11}, "hole_mass_within_layers_mₑ": 6.8, "hole_density_of_states_mass_mₑ": 12, "effective_density_of_valence_states_at_300_K_per_cm3": 1e+21, "valence_top_at": "near k = (0.5, 0, −0.14)", "distance_to_the_next_valence_band_eV": 0.0}, "ground_state": {"method": "r²SCAN+rVV10", "program": "dft", "energy_above_hull_meV_per_atom": 27, "magnetic_order": "none"}, "run_times": {"this_property": ["r²SCAN+rVV10 single point with band energies, 6 runs (20 atoms, 48 k-points): from 8 s to 24 s (both of those: bands at 320 k-points) on 16 vCPUs (Intel Xeon), summing to 84 s.", "r²SCAN+rVV10 single point with band energies (20 atoms, 48 k-points, bands at 1 k-point): 12 s on 4 vCPUs (Intel Xeon).", "BoltzTraP2, band interpolation and Boltzmann transport (20 atoms, 6 bands, 612 irreducible k-points): 35 s on 4 vCPUs (AMD EPYC).", "Together these used 26 vCPU-minutes."]}}